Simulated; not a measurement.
{"series": "Loss of OH2 from Cu(OH2)Z as a neutral molecule, in the gas", "what_changes": "the ligand Z, which stays", "about": "These values are gathered from the members' own records, and the series may have further members that aren't given here. A pair of members is compared in the methods that have both. The methods disagree on it if two put it in opposite orders, each by more than any stated margin, and it's otherwise too close to tell if one is within that margin. Signs are counted likewise. A percentage is null where the mean size is within the margin. Agreement between methods doesn't show that they're right.", "quantities": [{"quantity": "the reaction's enthalpy at 298 K, in kJ/mol", "methods_and_checks": ["Single points, in Gaussian bases, on PBE0-D3(BJ) structures, with shared vibrational and spin–orbit terms. CCSD(T) is in a triple-zeta basis, with MP2's correction to quadruple zeta. A member may never have been made. The check that follows covers only the members that are marked as within it. On 25 measured binding enthalpies of neutral ligands (mostly CO on transition metals, and amines and ethers on group 13), ωB97M-V is off by a mean of 13 kJ/mol (12%), and misses the marks that were set beforehand."], "members": [{"member": "CuCp(OH2) (Z = Cp)", "note": "It's within the check.", "ωB97M-V": 77.7, "PBE0-D3(BJ)": 84.7, "r²SCAN-D4": 103.7, "ωB97M(2)": 90.9, "CCSD(T)": 89.1}, {"member": "CuCl(OH2) (Z = Cl)", "note": "It's within the check.", "ωB97M-V": 111.1, "PBE0-D3(BJ)": 112.7, "r²SCAN-D4": 130.9, "ωB97M(2)": 129.3, "CCSD(T)": 126.5}, {"member": "Cu(acac)(OH2) (Z = acac, acetylacetonato)", "note": "It's within the check.", "ωB97M-V": 65.9, "PBE0-D3(BJ)": 65.5, "r²SCAN-D4": 76.3, "ωB97M(2)": 71.6, "CCSD(T)": 70.0}, {"member": "Cu(hfac)(OH2) (Z = hfac, hexafluoroacetylacetonato)", "note": "It's within the check.", "ωB97M-V": 80.7, "PBE0-D3(BJ)": 80.6, "r²SCAN-D4": 93.4, "ωB97M(2)": 88.9, "CCSD(T)": 85.7}, {"member": "Cu(nacnac)(OH2) (Z = nacnac, N,N'-dimethyl-2,4-pentanediiminato)", "note": "It's within the check.", "ωB97M-V": 29.8, "PBE0-D3(BJ)": 27.3, "r²SCAN-D4": 30.7, "ωB97M(2)": 27.5, "CCSD(T)": 25.7}], "agreement": {"margin": 4.0, "all methods": {"on_each_member's_sign": {"agree": 5, "disagree": 0}, "on_each_pair's_order": {"agree": 9, "disagree": 0, "too_close_to_tell": 1}}, "PBE0-D3(BJ) against ωB97M-V": {"on_each_member's_sign": {"agree": 5, "disagree": 0}, "on_each_pair's_order": {"agree": 9, "disagree": 0, "too_close_to_tell": 1}, "mean_difference": 1.12, "mean_absolute_difference_as_percent_of_the_mean_size": 3.2, "mean_absolute_difference_in_changes_between_members_as_percent_of_their_mean_size": 11.8}, "r²SCAN-D4 against ωB97M-V": {"on_each_member's_sign": {"agree": 5, "disagree": 0}, "on_each_pair's_order": {"agree": 9, "disagree": 0, "too_close_to_tell": 1}, "mean_difference": 14.0, "mean_absolute_difference_as_percent_of_the_mean_size": 19.1, "mean_absolute_difference_in_changes_between_members_as_percent_of_their_mean_size": 33.6}, "ωB97M(2) against ωB97M-V": {"on_each_member's_sign": {"agree": 5, "disagree": 0}, "on_each_pair's_order": {"agree": 9, "disagree": 0, "too_close_to_tell": 1}, "mean_difference": 8.6, "mean_absolute_difference_as_percent_of_the_mean_size": 13.0, "mean_absolute_difference_in_changes_between_members_as_percent_of_their_mean_size": 27.3}, "CCSD(T) against ωB97M-V": {"on_each_member's_sign": {"agree": 5, "disagree": 0}, "on_each_pair's_order": {"agree": 9, "disagree": 0, "too_close_to_tell": 1}, "mean_difference": 6.36, "mean_absolute_difference_as_percent_of_the_mean_size": 11.0, "mean_absolute_difference_in_changes_between_members_as_percent_of_their_mean_size": 26.1}}}, {"quantity": "the length of the bond that breaks, in Å", "methods_and_checks": ["Relaxed in PBE0-D3(BJ), in the DFT code. On 33 measured gas-phase bond lengths, PBE0-D3(BJ) is off by a mean of 0.009 Å (0.5%), and passes the marks that were set beforehand."], "members": [{"member": "CuCp(OH2) (Z = Cp)", "PBE0-D3(BJ)": 1.96}, {"member": "CuCl(OH2) (Z = Cl)", "PBE0-D3(BJ)": 1.928}, {"member": "Cu(acac)(OH2) (Z = acac, acetylacetonato)", "PBE0-D3(BJ)": 1.967}, {"member": "Cu(hfac)(OH2) (Z = hfac, hexafluoroacetylacetonato)", "PBE0-D3(BJ)": 1.948}, {"member": "Cu(nacnac)(OH2) (Z = nacnac, N,N'-dimethyl-2,4-pentanediiminato)", "PBE0-D3(BJ)": 2.133}]}]}